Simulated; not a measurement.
{"series": "Ions by the loss of CO from FeF2(CO)ₙ, in the gas", "what_changes": "the number of CO ligands, n", "about": "These values are gathered from the members' own records, and the series may have further members that aren't given here. A pair of members is compared in the methods that have both. The methods disagree on it if two put it in opposite orders, each by more than any stated margin, and it's otherwise too close to tell if one is within that margin. Signs are counted likewise. A percentage is null where the mean size is within the margin. Agreement between methods doesn't show that they're right.", "quantities": [{"quantity": "the threshold at 0 K of dissociative ionisation, in eV", "methods_and_checks": ["A threshold is the least energy that an electron has to bring for the parts at rest, with no barrier or resonance calculated, and a negative one means that the step gives out energy. Single points in PySCF, in a triple-zeta basis with diffuse functions (quadruple zeta for CCSD(T)), on ωB97X-D3(BJ) structures, with a shared spin–orbit shift and, unless the value is vertical, zero-point energy. A member may never have been made. Each ion has the lowest form that any start reached. Other isomers weren't searched for, and may lie lower. The check that follows covers only the members that are marked as within it. On 16 measured thresholds of dissociative ionisation (of halomethanes, three hydrides and three carbonyls), ωB97M-V is off by a mean of 0.25 eV (2.1%), which passes the limit of 3% that was set beforehand, as do its trends."], "members": [{"member": "e⁻ + FeF2(CO) → FeF2⁺ + CO + 2 e⁻", "ωB97M-V": 11.38, "PBE0-D3(BJ)": 11.23, "r²SCAN-D4": 11.0, "B2GP-PLYP-D3(BJ)": 11.39, "CCSD(T)": 11.16}, {"member": "e⁻ + FeF2(CO)2 → FeF2(CO)⁺ + CO + 2 e⁻", "ωB97M-V": 10.41, "PBE0-D3(BJ)": 10.32, "r²SCAN-D4": 10.26, "B2GP-PLYP-D3(BJ)": 10.37, "CCSD(T)": 10.19}, {"member": "e⁻ + FeF2(CO)3 → FeF2(CO)2⁺ + CO + 2 e⁻", "note": "The methods disagree on the spin of FeF2(CO)2⁺: the quartet is lower in r²SCAN-D4, by up to 0.17 eV. The relaxed FeF2(CO)2⁺ is taken as the sextet in every method.", "ωB97M-V": 9.48, "PBE0-D3(BJ)": 9.35, "r²SCAN-D4": 9.22, "B2GP-PLYP-D3(BJ)": 9.41}, {"member": "e⁻ + FeF2(CO)4 → FeF2(CO)3⁺ + CO + 2 e⁻", "note": "The methods disagree on the spin of FeF2(CO)4: the quintet is lower in ωB97M-V, by up to 0.15 eV. The relaxed FeF2(CO)4 is taken as the singlet in every method. The methods disagree on the spin of FeF2(CO)3⁺: the quartet is lower in PBE0-D3(BJ) and r²SCAN-D4, by up to 0.33 eV. The relaxed FeF2(CO)3⁺ is taken as the sextet in every method.", "ωB97M-V": 8.7, "PBE0-D3(BJ)": 8.79, "r²SCAN-D4": 9.81, "B2GP-PLYP-D3(BJ)": 8.8}], "agreement": {"margin": 0.05, "all methods": {"on_each_member's_sign": {"agree": 4, "disagree": 0}, "on_each_pair's_order": {"agree": 5, "disagree": 1}}, "PBE0-D3(BJ) against ωB97M-V": {"on_each_member's_sign": {"agree": 4, "disagree": 0}, "on_each_pair's_order": {"agree": 6, "disagree": 0}, "mean_difference": -0.07, "mean_absolute_difference_as_percent_of_the_mean_size": 1.2, "mean_absolute_difference_in_changes_between_members_as_percent_of_their_mean_size": 8.5}, "r²SCAN-D4 against ωB97M-V": {"on_each_member's_sign": {"agree": 4, "disagree": 0}, "on_each_pair's_order": {"agree": 5, "disagree": 1}, "mean_difference": 0.08, "mean_absolute_difference_as_percent_of_the_mean_size": 4.8, "mean_absolute_difference_in_changes_between_members_as_percent_of_their_mean_size": 51.1}, "B2GP-PLYP-D3(BJ) against ωB97M-V": {"on_each_member's_sign": {"agree": 4, "disagree": 0}, "on_each_pair's_order": {"agree": 6, "disagree": 0}, "mean_difference": 0.0, "mean_absolute_difference_as_percent_of_the_mean_size": 0.6, "mean_absolute_difference_in_changes_between_members_as_percent_of_their_mean_size": 6.2}, "CCSD(T) against ωB97M-V": {"on_each_member's_sign": {"agree": 2, "disagree": 0}, "on_each_pair's_order": {"agree": 1, "disagree": 0}, "mean_difference": -0.22, "mean_absolute_difference_as_percent_of_the_mean_size": 2.0, "mean_absolute_difference_in_changes_between_members_as_percent_of_their_mean_size": 0.0}}}, {"quantity": "the threshold at 0 K of dissociative attachment, with the electron on what remains, in eV", "methods_and_checks": ["A threshold is the least energy that an electron has to bring for the parts at rest, with no barrier or resonance calculated, and a negative one means that the step gives out energy. Single points in PySCF, in a triple-zeta basis with diffuse functions (quadruple zeta for CCSD(T)), on ωB97X-D3(BJ) structures, with a shared spin–orbit shift and, unless the value is vertical, zero-point energy. A member may never have been made. Each ion has the lowest form that any start reached. Other isomers weren't searched for, and may lie lower. Thresholds of attachment aren't checked against measurements."], "members": [{"member": "e⁻ + FeF2(CO) → FeF2⁻ + CO", "note": "In the reference determinant of CCSD(T), FeF2⁻ is a mixture of spins (⟨S²⟩ is 4.22, against 3.75 for a pure quartet), which makes CCSD(T) and B2GP-PLYP-D3(BJ) less sure.", "ωB97M-V": -1.08, "PBE0-D3(BJ)": -0.88, "r²SCAN-D4": -0.91, "B2GP-PLYP-D3(BJ)": -0.8, "CCSD(T)": -0.93}, {"member": "e⁻ + FeF2(CO)2 → FeF2(CO)⁻ + CO", "note": "In ωB97M-V, FeF2(CO)⁻ is a mixture of spins (⟨S²⟩ is 4.11, against 3.75 for a pure quartet), and no energy is corrected for that.", "ωB97M-V": -1.05, "PBE0-D3(BJ)": -1.22, "r²SCAN-D4": -1.44, "B2GP-PLYP-D3(BJ)": -0.82, "CCSD(T)": -1.14}, {"member": "e⁻ + FeF2(CO)3 → FeF2(CO)2⁻ + CO", "note": "The methods disagree on the spin of FeF2(CO)2⁻: the doublet is lower in r²SCAN-D4, by up to 0.08 eV. The relaxed FeF2(CO)2⁻ is taken as the quartet in every method. In ωB97M-V, FeF2(CO)2⁻ is a mixture of spins (⟨S²⟩ is 4.15, against 3.75 for a pure quartet), and no energy is corrected for that.", "ωB97M-V": -1.41, "PBE0-D3(BJ)": -1.81, "r²SCAN-D4": -2.3, "B2GP-PLYP-D3(BJ)": -1.36}, {"member": "e⁻ + FeF2(CO)4 → FeF2(CO)3⁻ + CO", "note": "The methods disagree on the spin of FeF2(CO)4: the quintet is lower in ωB97M-V, by up to 0.15 eV. The relaxed FeF2(CO)4 is taken as the singlet in every method. The quartet of FeF2(CO)3⁻ lies too close to its doublet to be sure of its spin. Its own record has more doubts.", "PBE0-D3(BJ)": -1.97, "r²SCAN-D4": -2.02, "B2GP-PLYP-D3(BJ)": -2.09}]}]}